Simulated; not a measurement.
{"material": "amorphous Zr₂₈Hf₂₇La₂₃Ti₂₂ oxide", "nominal_atomic_percent": {"Hf": 9.36, "La": 7.97, "O": 65.34, "Ti": 7.63, "Zr": 9.71}, "how_its_cells_were_made": "The learned potential PET-MAD-S 1.6 cooled 6 melts of about 100 atoms (starting temperature 4200 to 4500 K) at 94 to 280 K/ps, with its pressure corrected to DFT's, to 45% of their starting temperature, and then to 300 K in a few ps. VASP, in r²SCAN+rVV10 without spin, then relaxed each glass's atoms and volume at 0 K. Springs kept the hot anions from pairing. So fast a quench leaves more disorder than a real glass has, and the composition may really crystallise or unmix.", "cell": "Number 5 of 6. One cell's values scatter about the glass's.", "atoms_in_the_cell": {"Hf": 10, "La": 8, "O": 66, "Ti": 7, "Zr": 10}, "structure": {"method": "A learned potential's quench, last relaxed in r²SCAN+rVV10 by our DFT code.", "cubic_cell_side_angstrom": 10.956, "positions_angstrom": {"Hf": [[5.16, 5.57, 5.56], [3.46, 4.69, 8.45], [0.42, 10.19, 8.09], [2.3, 7.33, 6.62], [8.78, 10.55, 2.42], [1.13, 7.94, 2.06], [2.88, 5.04, 3.33], [9.42, 2.84, 10.52], [0.58, 0.16, 0.72], [9.62, 5.86, 0.84]], "La": [[6.78, 3.04, 7.76], [7.38, 3.42, 3.15], [2.78, 8.08, 9.97], [1.22, 10.4, 4.31], [7.82, 10.71, 10.04], [3.14, 2.44, 5.67], [0.01, 4.78, 7.93], [9.69, 1.89, 5.85]], "O": [[8.99, 7.3, 4.9], [2.48, 6.42, 1.96], [6.16, 5.74, 0.46], [4.26, 6.68, 7.37], [9.23, 6.32, 8.0], [9.1, 3.22, 8.52], [2.52, 0.6, 7.3], [7.78, 9.39, 1.05], [0.7, 6.9, 0.23], [10.61, 4.66, 10.36], [3.08, 8.88, 3.15], [6.88, 8.33, 9.32], [9.44, 0.66, 0.69], [5.73, 0.14, 0.39], [2.21, 9.45, 0.94], [8.07, 0.1, 6.22], [4.77, 8.55, 0.21], [4.44, 9.16, 8.54], [5.11, 1.38, 6.36], [1.39, 10.73, 9.8], [0.91, 1.78, 4.96], [9.68, 9.36, 8.9], [8.75, 4.04, 1.08], [5.6, 9.85, 6.32], [3.5, 4.17, 1.43], [0.85, 4.03, 1.83], [7.97, 6.67, 2.0], [5.54, 2.88, 1.02], [3.78, 1.28, 9.53], [6.12, 0.84, 8.73], [0.04, 1.2, 7.9], [0.35, 1.96, 10.56], [2.0, 6.07, 8.33], [10.86, 9.73, 6.22], [8.65, 7.08, 10.54], [3.62, 5.77, 10.32], [4.56, 4.07, 6.78], [7.74, 9.38, 3.92], [0.86, 1.15, 2.39], [5.68, 8.13, 2.5], [7.37, 2.55, 5.46], [1.7, 8.67, 8.01], [7.88, 8.16, 6.98], [5.24, 2.02, 3.71], [7.11, 5.56, 4.64], [5.12, 3.74, 9.46], [2.71, 2.91, 3.41], [7.62, 1.02, 3.16], [0.8, 7.95, 4.08], [2.07, 3.39, 7.52], [9.51, 4.82, 5.87], [6.69, 5.69, 7.14], [3.23, 6.28, 4.99], [3.04, 9.09, 5.73], [9.88, 10.73, 4.16], [10.55, 6.47, 2.5], [10.71, 9.58, 1.87], [5.0, 10.41, 3.76], [3.54, 0.84, 1.66], [4.8, 4.63, 3.82], [0.53, 6.58, 6.32], [2.3, 3.66, 9.89], [5.63, 7.59, 5.21], [1.13, 4.59, 4.38], [7.47, 2.1, 10.29], [9.8, 2.99, 3.66]], "Ti": [[0.6, 2.81, 3.28], [5.47, 1.63, 10.45], [8.27, 6.11, 6.3], [4.36, 8.88, 4.52], [4.9, 4.58, 0.17], [8.66, 7.8, 8.85], [4.15, 2.37, 2.32]], "Zr": [[5.78, 8.14, 7.43], [4.25, 9.84, 1.68], [6.64, 7.72, 0.55], [1.8, 1.81, 9.02], [1.71, 4.98, 0.36], [8.99, 9.41, 5.57], [4.42, 0.06, 7.79], [6.4, 0.62, 4.92], [10.77, 6.15, 4.51], [7.18, 7.4, 3.62]]}}, "density": {"method": "The volume that VASP's r²SCAN+rVV10 gave after the learned potential's quench.", "known_error": "It was 4% from the measured density (root mean square) in 45 oxide glasses and dense films.", "g_per_cm3": 6.57}, "thermal_conductivity": {"method": "Calculated by the harmonic theory of Allen and Feldman, in r²SCAN+rVV10 without spin, by our plane-wave PAW DFT code. That relaxed the cell's atoms again at its volume, to 0.003 eV/Å, and found its force constants by perturbation theory, at 500 eV and Γ. They were interpolated to 4×4×4 wavevectors, with the long-ranged forces of the Born charges. A mode's diffusivity sums its couplings to the others by the heat flux, and we gave that sum's delta function a Gaussian's standard deviation of 1.1 meV, which is four spacings of the lower half of the modes. The modes have Bose–Einstein statistics, and the structure is frozen at every temperature. Anharmonicity, the long free paths of sound waves, any electrons' heat and a film's interfaces are left out.", "known_error": "It usually reads low, and it failed its check on films. For about 55 bulk oxide glasses at room temperature, it gave a median 0.8 of the measured value, and 0.65 to 1.1 for eight in ten. About a quarter of those were measured as diffusivities, which we multiplied by our own heat capacities. For 19 oxide and nitride films the median was 0.8 too, but that range was 0.5 to 1.6, and it predicted the changes between one laboratory's films no better than assuming none. In–Zn and In–Ga–Zn oxides read 0.45 to 0.75, and no oxide of Hf or Zr could be checked. Other temperatures are nearly unchecked, and the cold values can be much lower still, as Si₃N₄'s was at 100 K.", "at_300_k_w_per_m_k": 0.853, "along_x_y_and_z_at_300_k_w_per_m_k": [0.844, 0.829, 0.884], "by_temperature_w_per_m_k": {"100 K": 0.409, "150 K": 0.574, "200 K": 0.699, "250 K": 0.788, "300 K": 0.853, "400 K": 0.932, "500 K": 0.977, "600 K": 1.0}}, "dielectric_response": {"method": "Perturbation theory in r²SCAN+rVV10 by our DFT code, on a shifted 2×2×2 mesh, with the ions' part from the harmonic modes at Γ. One soft mode can dominate that part in a cell.", "known_error": "These weren't themselves checked against measurements. In 356 oxide cells both constants were a median 2% above those of a method in VASP, whose static constant erred by about 25% against measured oxides. That one was 1.6 to 1.8 times too high for five of nine films with much La or Zr, and only 0.4 to 0.6 of the four highest measured constants, those of Nb₂O₅, SrTa₂O₆, LaLuO₃ and a bismuth borate.", "electronic_dielectric_constant": 4.58, "static_dielectric_constant": 20.8, "mean_born_charges_e": {"Hf": 4.93, "La": 4.35, "O": -2.53, "Ti": 4.58, "Zr": 5.06}}, "notes_on_the_results": {"remarks": ["1 of the 6 melts showed Bragg peaks at first, and ended amorphous only when cooled again, faster."]}, "run_times": ["r²SCAN+rVV10 relaxation, perturbation theory with a field and Allen–Feldman sums in our DFT code (101 atoms): 731 s on 16 vCPUs (AMD EPYC)."]}